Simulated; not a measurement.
{"formula": "Ra6TeS5", "space_group": "C2/m", "property": "relaxed structure and formation energy", "method": {"name": "r²SCAN+rVV10", "program": "dft", "known_error": "On compounds with a large volume per atom in our tests, it missed measured formation enthalpies by 0.06 eV per atom and volumes by 1.7% on average."}, "notes": ["A learned potential took the relaxation's first steps, and DFT finished it. No distortion of lower symmetry was looked for, except any that an order of spins or orbitals brings, so the crystal may be unstable against one.", "The values with spin–orbit coupling rest on a further run, with no atom moved. All the others leave it out.", "The hull is built from a list of measured and predicted phases of these elements, in the same method. Most of those were relaxed by a learned potential and then loosely by DFT, which in a few left the potential's cell as it was.", "A label such as Ra1 counts that element's sites, in the structure's order.", "The formation energy is relative to bcc Ra, trigonal Te and orthorhombic S₈.", "Our list of phases has no other structure of this formula, so none was compared.", "Nearly all the compounds of Ra from which the hull is built are copies of like elements' compounds, so a missing competing phase is likelier than usual.", "Radium has no stable isotope, so this crystal is radioactive.", "The gap in r²SCAN+rVV10 is typically 20 to 30% too narrow, by our tests.", "With spin–orbit coupling a gap in r²SCAN+rVV10 is usually too narrow, so it needn't be nearer the real one than the gap without."], "structure": {"cell": {"a": 8.203, "b": 14.204, "c": 8.193, "beta": 109.55}, "sites": [["Ra", "4i", 0.2613, 0, 0.74], ["Ra", "8j", 0.2396, 0.3255, 0.7443], ["Te", "2a", 0, 0, 0], ["S", "2d", 0, 0.5, 0.5], ["S", "4g", 0, 0.3329, 0], ["S", "4h", 0, 0.1638, 0.5]], "relaxed_in": "r²SCAN+rVV10", "before_relaxation": {"source": "a guess, made by putting other elements into another crystal's structure, with its cell estimated from like compounds, by learned potentials and a fit to DFT's volumes", "space_group": "C2/m", "cell": {"a": 8.209, "b": 14.214, "c": 8.188, "beta": 109.6}, "sites": [["Ra", "4i", 0.2578, 0, 0.7397], ["Ra", "8j", 0.2397, 0.3266, 0.7474], ["Te", "2a", 0, 0, 0], ["S", "2d", 0, 0.5, 0.5], ["S", "4g", 0, 0.3322, 0], ["S", "4h", 0, 0.1653, 0.5]]}}, "values": {"formation_energy_eV_per_atom": -2.215, "energy_above_hull_meV_per_atom": 25, "cohesive_energy_eV_per_atom": 4.54, "band_gap_eV": 2.44, "gap_is_direct": false, "least_direct_gap_eV": 2.47, "density_g_per_cm3": 6.07, "volume_Å3_per_atom": 37.48, "magnetic_order": "none", "formation_energy_with_spin_orbit_eV_per_atom": -2.214, "band_gap_with_spin_orbit_eV": 2.28, "least_direct_gap_with_spin_orbit_eV": 2.29, "dimensions_of_bonding": 3, "is_polar": false, "nearest_neighbours_Å": {"Ra–S": 3.21, "Ra–Te": 3.48}, "neighbours": {"Ra1": "5 S (1 at 3.21, 2 at 3.32 and 2 at 3.35 Å) and 1 Te at 3.49 Å [RaS₅Te octahedron]", "Ra2": "5 S at 3.24 to 3.38 Å and 1 Te at 3.48 Å [RaS₅Te octahedron, angles 87 to 93°]", "Te": "6 Ra (4 at 3.48 and 2 at 3.49 Å)", "S1": "6 Ra (2 at 3.21 and 4 at 3.37 Å)", "S2": "6 Ra (4 at 3.32 and 2 at 3.35 Å)", "S3": "6 Ra (2 at 3.24, 2 at 3.32 and 2 at 3.38 Å)"}, "lowest_mixture_of_other_formulas": [{"formula": "RaS", "space_group": "Fm-3m", "share_of_atoms": 0.833, "formation_energy_eV_per_atom": -2.289, "structure_is_by_analogy": true}, {"formula": "RaTe", "space_group": "Fm-3m", "share_of_atoms": 0.167, "formation_energy_eV_per_atom": -1.994, "structure_is_by_analogy": true}], "energy_above_that_mixture_meV_per_atom": 25}, "notes_on_the_results": {"notes": ["Through its 1 Te and 5 S, each Ra shares edges with 12 Ra, and corners with 6 Ra (Ra–S/Te–Ra 175 to 180°).", "The relaxed crystal is itself among the listed phases, one built by analogy with a form of Ba₆TeS₅.", "No moments survive from a start with parallel spins.", "The band gap is indirect, from Γ to the zone-boundary point k = (0.5, 0.5, −0.5). The least direct gap lies at the zone-boundary point k = (0.5, 0.5, −0.5). Here k is in the reciprocal axes of the conventional cell."]}, "run_times": {"relaxation_and_ground_state": ["The learned potential PET-MAD, first guess at the structure, which DFT may not use (12 atoms): 15 s on 4 vCPUs (AMD EPYC).", "r²SCAN+rVV10 single point, 2 runs (12 atoms): 53 s (20 k-points) and 2.8 min (3×3×3 k-mesh, spin-polarised) on 4 vCPUs (Intel Xeon).", "r²SCAN+rVV10 relaxation, 2 runs (12 atoms): 46 s (100 k-points, 2 steps) and 90 s (3×3×3 k-mesh, 6 steps) on 16 vCPUs (Intel Xeon).", "r²SCAN+rVV10 single point with band energies, 2 runs (12 atoms, 3×3×3 k-mesh): 12 s (bands at 75 k-points) and 24 s (bands at 49 k-points) on 16 vCPUs.", "r²SCAN+rVV10 single point with band energies (12 atoms, 3×3×3 k-mesh, bands at 17 k-points): 79 s on 4 vCPUs (Intel Xeon).", "r²SCAN+rVV10+SOC single point with band energies, 2 runs (12 atoms, 20 k-points): 2.3 min (bands at 10 k-points) and 11 min (with a search for the band edges over many further k-points) on 16 vCPUs.", "Together these used 4.6 vCPU-hours."]}}